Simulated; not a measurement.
{"formula": "Cs2YScTe4", "space_group": "P2/m", "property": "spin–orbit splittings at the band edges", "method": {"name": "r²SCAN with spin–orbit coupling", "program": "dft", "known_error": "In our tests on 11 semiconductors with no atom heavier than tellurium, r²SCAN's split-off energies were typically 5% under the measured ones (in Carrier and Wei, arXiv:cond-mat/0403409), while its gaps are usually too narrow, and its spin splittings have had only one test against measurement (Sakano et al., arXiv:1205.3005)."}, "notes": ["The bands, and so the gap, were made self-consistent with spin–orbit coupling, with no atom moved.", "The crystal has an inversion, which with time reversal keeps every level twofold, so no band's spins are split.", "Coordinates of k are in the reciprocal axes of the conventional cell.", "The remaining notes are on the crystal's structure and ground state.", "The gap in r²SCAN+rVV10 is typically 20 to 30% too narrow, by our tests.", "With spin–orbit coupling a gap in r²SCAN+rVV10 is usually too narrow, so it needn't be nearer the real one than the gap without."], "caution": "Some of these results are doubtful; see the notes after them.", "structure": {"cell": {"a": 7.647, "b": 4.41, "c": 9.184, "beta": 106.07}, "sites": [["Cs", "1a", 0, 0, 0], ["Cs", "1e", 0.5, 0.5, 0], ["Y", "1f", 0, 0.5, 0.5], ["Sc", "1g", 0.5, 0, 0.5], ["Te", "2m", 0.24, 0, 0.6891], ["Te", "2n", 0.2819, 0.5, 0.3158]], "relaxed_in": "r²SCAN+rVV10", "starting_structure": "a calculated one from the Alexandria database"}, "values": {"r²SCAN_gap_without_the_coupling_eV": 1.3, "r²SCAN_gap_with_the_coupling_eV": 1.02, "valence_top_at": "Γ", "conduction_bottom_at": "zone-boundary point k = (0.5, 0.5, −0.5)", "valence_spin_splitting_meV": 0, "valence_spin_splitting_coefficient_α_eV_Å": 0, "conduction_spin_splitting_meV": 0, "conduction_spin_splitting_coefficient_α_eV_Å": 0}, "ground_state": {"method": "r²SCAN+rVV10", "program": "dft", "energy_above_hull_meV_per_atom": 9, "magnetic_order": "none"}, "notes_on_the_results": {"notes": ["Without the coupling, the valence edge at Γ has three levels within 378 meV. With it, the second pair of levels there lies 231 meV lower than the first, and the third 1.03 eV lower. The closest fit to one threefold level has a split-off energy of 855 meV. That doesn't count as a value, since levels so far apart may be unrelated, and fit by chance.", "Without the coupling, the conduction edge isn't a threefold level that lies clear of the other bands, so it gets no split-off energy."]}, "run_times": {"this_property": ["r²SCAN single point, 2 runs (8 atoms): 9 s (32 k-points) and 24 s (140 k-points) on 4 vCPUs (Intel Xeon).", "r²SCAN single point with band energies, 2 runs (8 atoms, 32 k-points): 18 s (bands at 19 k-points) and 40 s (bands at 88 k-points) on 4 vCPUs (Intel Xeon).", "r²SCAN+SOC single point with band energies (8 atoms, 32 k-points, with a search for the band edges over many further k-points): 6 s on 16 vCPUs (AMD EPYC).", "Together these used 7.7 vCPU-minutes."]}}